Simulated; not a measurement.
{"material": "amorphous Si₇₀Sr₂₁Al₉ oxynitride with 51% N", "family": "silicate glasses and oxynitrides", "design": {"base": "Si", "second": "Al", "second_percent": 9, "third": "Sr", "third_percent": 21, "fourth": null, "fourth_percent": 0, "nitrogen": 51}, "nominal_atomic_percent": {"Al": 3.77, "N": 29.67, "O": 28.5, "Si": 29.28, "Sr": 8.79}, "method": "One cell of this glass, which learned potentials quenched from the melt and DFT then relaxed. One cell's values scatter about the glass's. Springs kept the hot anions from pairing. So fast a quench leaves more disorder than a real glass has, and the composition may really crystallise or unmix. VASP then calculated the cells in r²SCAN+rVV10 at one k-point, without spin. A cell counts as relaxed if no force is over 0.15 eV/Å. A learned potential proposes how the ions follow a strain or a field, and directions in which it slides are pinned. That can leave one cell's modulus a fifth too high. The moduli are Voigt's averages, an upper bound. Neighbours are counted within 1.32 times the cation's usual distance to its three nearest anions, and their means are over the cations. The mean bond length averages each kind of bond's median. The formation energy is from the elements' crystals and molecules, whose runs had their own cutoff and k-meshes, with no correction. The electrons' responses are plain r²SCAN's. The spectrum is of independent electrons on a finer mesh, with the empty bands raised by HSE06's shift. Tauc's line is fitted where α is 30,000 to 200,000 per cm, and no gap is given where it ends well below the cells' lowest transitions. The index is at 633 nm, from ε∞ in a finite field, with that spectrum's dispersion.", "check_against_measurements": {"summary": "Against measurements on dense films and bulk glasses of oxides and oxynitrides, this method's mean error, and its root-mean-square error in a change, were: density 1% low and 5% (45 cases); Young's modulus 18% low and 21% (29 cases); index 1% high and 3% (34 cases); dielectric constant κ 3% low and 37% (76 cases); Tauc gap 13% low and 23% (31 cases, and 1 with no value). Over amorphous materials of all sorts, they were 1% high and 2% for 50 bond lengths, and 1% high and 13% for 53 coordination numbers. No formation energy or thermal conductivity was compared.", "properties": {"density": {"bar": "met", "least_change_taken_as_resolved": "12%"}, "Young's modulus": {"bar": "missed, with an error in a change of 21% (23% among films), against a bar of 11% and 64% for predicting no change", "least_change_taken_as_resolved": "26%"}, "refractive index": {"bar": "missed, with an error in a change of 4.1% among films, against a bar of 3.5% and 19% for predicting no change", "least_change_taken_as_resolved": "7%"}, "dielectric constant κ": {"bar": "missed, with an error in a change of 37% (45% among films), against a bar of 15% and 90% for predicting no change", "least_change_taken_as_resolved": "45%"}, "Tauc gap": {"bar": "missed, with an error in a change of 23%, against a bar of 9% and 39% for predicting no change", "least_change_taken_as_resolved": "26%"}, "mean bond length": {"bar": "missed, with an error in a change of 2.7% among films, against a bar of 2% and 22% for predicting no change", "least_change_taken_as_resolved": "4%"}, "mean coordination number": {"bar": "missed, with an error in a change of 13% (15% among films), against a bar of 10% and 69% for predicting no change", "least_change_taken_as_resolved": "17%"}}}, "atoms_in_the_cell": {"Al": 4, "N": 30, "O": 28, "Si": 29, "Sr": 9}, "density_g_per_cm3": 3.321, "youngs_modulus_gpa": 133.889, "mean_coordination": 4.786, "mean_bond_length_angstrom": 2.068, "formation_energy_ev_per_atom": -2.07, "bulk_modulus_gpa": 91.199, "shear_modulus_gpa": 53.329, "failures": [], "structure_from_the_learned_potential": {"cubic_cell_side_angstrom": 10.905, "positions_angstrom": {"Al": [[4.209, 2.768, 2.354], [8.665, 1.896, 9.926], [6.859, 0.214, 8.642], [8.863, 4.711, 8.502]], "N": [[10.498, 10.756, 4.823], [9.299, 1.731, 6.007], [2.762, 2.369, 3.499], [9.861, 7.816, 8.243], [8.52, 1.231, 3.344], [4.961, 6.609, 0.69], [0.03, 0.062, 7.617], [7.177, 3.048, 4.79], [1.686, 9.178, 3.239], [4.107, 6.093, 6.897], [3.733, 8.714, 10.242], [8.592, 0.182, 9.345], [3.976, 10.601, 4.181], [2.267, 10.405, 8.381], [9.72, 1.826, 0.636], [0.047, 10.348, 10.591], [2.098, 1.081, 6.0], [6.12, 9.106, 0.613], [9.804, 6.204, 5.898], [7.095, 7.854, 2.508], [1.655, 6.777, 7.214], [7.287, 2.396, 1.588], [8.559, 10.392, 1.244], [4.965, 10.724, 9.307], [1.147, 1.659, 9.878], [4.688, 4.506, 2.521], [7.932, 4.32, 6.981], [7.467, 7.209, 6.943], [7.143, 6.071, 4.645], [5.405, 1.695, 3.22]], "O": [[4.565, 2.346, 0.628], [7.073, 9.261, 8.334], [1.382, 9.248, 5.937], [8.961, 8.45, 10.616], [4.345, 2.243, 5.788], [2.383, 4.077, 7.979], [6.062, 4.271, 10.875], [6.815, 1.918, 9.953], [6.459, 10.222, 3.03], [2.194, 6.896, 0.817], [8.233, 6.045, 9.542], [4.328, 8.297, 2.721], [10.591, 5.201, 8.134], [3.977, 8.686, 7.414], [7.188, 5.39, 1.9], [6.995, 1.564, 7.348], [1.07, 1.074, 1.812], [10.445, 8.127, 4.156], [10.507, 6.35, 10.759], [3.249, 6.047, 9.492], [0.02, 2.469, 3.832], [0.802, 5.614, 4.215], [9.351, 6.151, 3.062], [4.34, 10.75, 1.381], [1.121, 3.748, 1.732], [3.486, 7.917, 4.975], [9.271, 3.458, 9.58], [8.707, 9.721, 6.476]], "Si": [[5.021, 0.135, 2.886], [9.825, 1.355, 4.372], [3.338, 1.362, 4.874], [1.268, 2.448, 2.702], [6.117, 2.646, 0.313], [1.532, 10.662, 6.8], [8.047, 5.869, 6.077], [2.845, 5.608, 7.902], [10.4, 6.493, 4.342], [7.762, 2.629, 6.301], [10.783, 6.632, 7.315], [0.565, 9.387, 4.47], [7.289, 9.453, 1.821], [4.818, 9.997, 10.893], [7.694, 6.357, 3.132], [3.171, 7.489, 6.525], [8.324, 8.513, 7.55], [7.025, 2.183, 3.404], [3.706, 9.616, 8.751], [9.753, 0.082, 6.429], [5.635, 5.116, 1.315], [0.823, 0.153, 9.14], [3.437, 7.09, 10.769], [9.212, 10.088, 10.518], [8.569, 1.179, 1.672], [0.341, 1.092, 0.357], [5.526, 7.882, 1.667], [3.239, 9.093, 3.769], [9.461, 7.112, 9.801]], "Sr": [[5.184, 4.388, 5.13], [5.937, 6.898, 8.831], [0.338, 8.328, 1.309], [9.324, 4.366, 1.143], [3.684, 1.917, 8.101], [1.077, 4.213, 10.124], [2.586, 5.711, 2.792], [6.227, 8.492, 5.145], [0.667, 3.526, 6.091]]}}, "structure_relaxed_by_dft": {"cubic_cell_side_angstrom": 10.885, "positions_angstrom": {"Al": [[4.198, 2.772, 2.342], [8.661, 1.878, 9.906], [6.837, 0.219, 8.635], [8.828, 4.693, 8.502]], "N": [[10.485, 10.729, 4.822], [9.283, 1.726, 6.0], [2.764, 2.386, 3.506], [9.827, 7.798, 8.24], [8.509, 1.235, 3.341], [4.954, 6.609, 0.67], [0.034, 0.039, 7.604], [7.172, 3.053, 4.774], [1.684, 9.147, 3.218], [4.089, 6.089, 6.872], [3.731, 8.699, 10.219], [8.576, 0.164, 9.329], [3.965, 10.586, 4.18], [2.27, 10.386, 8.357], [9.719, 1.817, 0.637], [0.062, 10.321, 10.573], [2.083, 1.089, 5.982], [6.123, 9.107, 0.603], [9.782, 6.18, 5.891], [7.093, 7.842, 2.497], [1.639, 6.765, 7.199], [7.277, 2.392, 1.575], [8.565, 10.371, 1.25], [4.958, 10.715, 9.288], [1.165, 1.653, 9.864], [4.681, 4.505, 2.496], [7.904, 4.307, 6.971], [7.445, 7.191, 6.937], [7.125, 6.06, 4.635], [5.392, 1.704, 3.223]], "O": [[4.556, 2.347, 0.619], [7.035, 9.248, 8.319], [1.402, 9.221, 5.921], [8.945, 8.421, 10.616], [4.348, 2.229, 5.798], [2.359, 4.068, 7.959], [6.054, 4.27, 10.826], [6.81, 1.903, 9.926], [6.451, 10.216, 3.026], [2.177, 6.879, 0.804], [8.193, 6.027, 9.534], [4.324, 8.281, 2.707], [10.552, 5.195, 8.135], [3.977, 8.682, 7.384], [7.176, 5.383, 1.886], [6.978, 1.535, 7.315], [1.08, 1.071, 1.825], [10.436, 8.102, 4.153], [10.467, 6.313, 10.756], [3.248, 6.025, 9.473], [0.017, 2.468, 3.825], [0.813, 5.587, 4.222], [9.339, 6.129, 3.06], [4.328, 10.736, 1.383], [1.118, 3.75, 1.729], [3.486, 7.898, 4.95], [9.254, 3.448, 9.579], [8.68, 9.699, 6.462]], "Si": [[5.011, 0.143, 2.89], [9.81, 1.346, 4.371], [3.332, 1.364, 4.87], [1.275, 2.454, 2.706], [6.112, 2.647, 0.298], [1.533, 10.643, 6.779], [8.02, 5.853, 6.069], [2.834, 5.599, 7.879], [10.383, 6.469, 4.343], [7.741, 2.624, 6.288], [10.751, 6.621, 7.305], [0.573, 9.366, 4.455], [7.286, 9.443, 1.822], [4.811, 9.987, 10.872], [7.681, 6.347, 3.122], [3.146, 7.488, 6.505], [8.295, 8.496, 7.544], [7.014, 2.183, 3.389], [3.708, 9.602, 8.73], [9.727, 0.079, 6.431], [5.628, 5.118, 1.29], [0.829, 0.147, 9.123], [3.43, 7.078, 10.743], [9.206, 10.058, 10.501], [8.566, 1.18, 1.671], [0.36, 1.085, 0.365], [5.528, 7.875, 1.651], [3.237, 9.082, 3.754], [9.428, 7.083, 9.791]], "Sr": [[5.161, 4.376, 5.109], [5.913, 6.888, 8.811], [0.329, 8.293, 1.311], [9.322, 4.353, 1.172], [3.66, 1.928, 8.097], [1.065, 4.216, 10.104], [2.605, 5.752, 2.804], [6.207, 8.49, 5.149], [0.656, 3.546, 6.071]]}}, "run_times": ["melt and quench on the learned potential PET-MAD-S 1.6 (with VASP's single points, to correct its pressure), 6 runs (98 to 103 atoms): 5,888 to 8,820 s each on 4 vCPUs (AMD EPYC).", "r²SCAN+rVV10 relaxation in VASP, 6 runs (98 to 103 atoms): 323 to 2,345 s each on 16 vCPUs (AMD EPYC, Intel Xeon).", "r²SCAN response to a field in VASP, 4 runs (98 to 103 atoms): 818 to 1,138 s each on 16 vCPUs (AMD EPYC, Intel Xeon).", "r²SCAN+rVV10 force constants in VASP, 4 runs (98 to 103 atoms): 379 to 548 s each on 16 vCPUs (AMD EPYC).", "r²SCAN+rVV10 elastic constants in VASP, 6 runs (98 to 103 atoms): 486 to 1,141 s each on 16 vCPUs (AMD EPYC, Intel Xeon).", "HSE06 levels in VASP, 4 runs (98 to 103 atoms): 140 to 208 s each on 16 vCPUs (AMD EPYC, Intel Xeon).", "r²SCAN optical spectrum in VASP, 4 runs (98 to 103 atoms): 538 to 846 s each on 16 vCPUs (AMD EPYC, Intel Xeon)."]}